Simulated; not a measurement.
{"title": "Later ligand exchange, on hydroxylated monoclinic HfO₂(-111), with 2.3 terminal OH and 2.3 bridging OH per nm²: first Hf(NMe₂)₄ binds at O–H and loses NMe₂ as HNMe₂; and in this step the grafted group loses NMe₂ as HNMe₂ to another O–H", "sort": "later ligand exchange", "process": "Steps of this sort occur in a precursor's half-cycle of atomic layer deposition. These molecules and this surface are one of many combinations that were calculated for comparison, and need not be a working process.", "equation": "O–H* + O–Hf(NMe₂)₃* → (O)₂Hf(NMe₂)₂* + HNMe₂", "notation": "A star marks what is bound to the surface. The atoms before a grafted atom count the surface's hydrogens that its ligands have taken, and it may be bonded to more. NMe₂ is dimethylamido.", "surface": "hydroxylated monoclinic HfO₂(-111), with 2.3 terminal OH and 2.3 bridging OH per nm², carrying the product of O–H* + Hf(NMe₂)₄ → O–Hf(NMe₂)₃* + HNMe₂. Its Hf atom is bonded to two O of the face's own", "molecules": ["Hf(NMe₂)₄, tetrakis(dimethylamido)hafnium (TDMAH)", "HNMe₂, dimethylamine"], "series": [{"series": "on several surfaces: first Hf(NMe₂)₄ binds at X–H and loses NMe₂ as HNMe₂; and in this step the grafted group loses NMe₂ as HNMe₂ to another X–H", "what_changes": "the surface", "here": "hydroxylated monoclinic HfO₂(-111), with 2.3 terminal OH and 2.3 bridging OH per nm²"}, {"series": "on hydroxylated monoclinic HfO₂(-111), with 2.3 terminal OH and 2.3 bridging OH per nm²: first M(NMe₂)₄ binds at O–H and loses NMe₂ as HNMe₂; and in this step the grafted group loses NMe₂ as HNMe₂ to another O–H", "what_changes": "the central atom M", "here": "Hf"}, {"series": "on hydroxylated monoclinic HfO₂(-111), with 2.3 terminal OH and 2.3 bridging OH per nm²: first HfL₄ binds at O–H and loses L as HL; and in this step the grafted group loses L as HL to another O–H", "what_changes": "the ligand L", "here": "NMe₂"}, {"series": "on hydroxylated monoclinic HfO₂(-111), with 2.3 terminal OH and 2.3 bridging OH per nm²: first a precursor of Hf binds at O–H and loses NMe₂ as HNMe₂; and in this step the grafted group loses NMe₂ as HNMe₂ to another O–H", "what_changes": "the rest of the precursor", "here": "Hf(NMe₂)₄"}, {"series": "on hydroxylated monoclinic HfO₂(-111), with 2.3 terminal OH and 2.3 bridging OH per nm²: Hf(NMe₂)₄ loses one NMe₂ after another, the first as it arrives from the gas", "what_changes": "the number of ligands already lost", "here": 1}], "method": {"slab": "The slab was cut from the bulk crystal, with 3 trilayers, of which the lowest is held. Water was split on it, at places that were sought with the learned potential PET-MAD and ranked in r²SCAN+rVV10. Its back has the same ending, which is held too. The cell has r²SCAN+rVV10's own lattice constants. A terminal OH can lean over to bridge two Hf at almost no change of energy, so an adsorbate can move it. On the like face of ZrO₂ every OH is bridging. For this record DFT relaxed all but the 45 held atoms of the slab's 153 (Hf₃₇C₆H₂₉N₃O₇₈), in a periodic cell of 11.87 by 12.09 Å at 114° (1.31 nm²) that is 27.5 Å high.", "dft": "Plane-wave PAW DFT in our DFT code, with a cutoff of 540 eV (around which the plane waves fade out), the Γ point alone, Gaussian smearing of 0.01 eV and a dipole correction. Each gas is one molecule in a box, at the same cutoff. Structures were converged on r²SCAN+rVV10's own forces, to 0.03 eV/Å unless a doubt says otherwise, by our optimiser, in which a learned potential only chooses the next point. Each energy is then a single point with a search for lower electronic states, magnetic ones included. The values in HSE06-D3(BJ), rev-vdW-DF2, RPBE and ωB97M-V are such single points on r²SCAN+rVV10's structures, and not those methods' own minima or saddles. RPBE has no dispersion term, so can put a state that dispersion binds, as it does a large adsorbed molecule, far too high.", "search": "Paths were searched with the potential PET-MAD (PET-MAD-S 1.6, learned from r²SCAN without spin), with D3(BJ) added. From 24 choices of reacting atoms it relaxed 210 poses with the bonds half made, tried to climb from 32 of them to saddles, and drove the bonds from 20 other starts, and found 38 paths, repeats included. The choices were of these sorts: at an OH bonded to two Hf, with that group's own hydrogen; at an O atom bonded to three Hf, with the proton of a neighbour, an OH bonded to two Hf; with the proton of an OH bonded to two Hf, the Hf keeping the bonds that it has. A second learned potential made 183 further searches for saddles. 7 of the lowest paths were then tried in DFT. The record gives one that runs downhill from the gas if there is one, and otherwise the lowest, preferring those without side reactions. Each saddle has a negative curvature in DFT, and was followed down on both sides. A lower path, or another reaction altogether, may exist.", "zero_point_terms": "They are harmonic, from the vibrations of 19 atoms at and around the reacting bonds, with all the others held. Each is for r²SCAN+rVV10's own states, and needn't suit a method whose value is between others.", "warnings": "The optimiser's points go through the program's interface for dynamics, which can warn of a trajectory's energy whenever the search jumps to an unrelated structure. A real change of electronic state at a given structure shows against its single point, and is then listed as a doubt."}, "known_errors": ["This sort of step missed our check against measurements. Against 4 measured apparent activation energies, of silanes with silica's OH and of water with Al–CH₃, with zero-point terms added, r²SCAN+rVV10 was off by 0.27 eV on average (31% of their mean size), and too low in 2. On the same structures the error was 0.26 eV (30%) in HSE06-D3(BJ), 0.28 eV (33%) in rev-vdW-DF2, 0.48 eV (56%) in RPBE. Of 5 differences over 0.3 eV between those cases, r²SCAN+rVV10 had the right sign in 3, and was off by 0.45 eV (55%) on average. One reference was measured in supercritical CO₂, and one is our slope through two measured rates. No barrier of a metal precursor, or on a nitride, was checked. As a rough test of energies, one molecule's ligand exchanges in r²SCAN+rVV10 released this share of a whole cycle's measured heat, which includes the film's condensation: 72% for Al₂O₃.", "In 97 random steps of this kind, searched with one potential, a second search with twice the tries found a path more than 0.1 eV lower, or one with no barrier, in 16, where barriers averaged 0.9 eV. Three slower ones hadn't ended, and neither search can find a mechanism that wasn't among its routes.", "On our structures, mostly of non-metals, VASP's single points repeated 133 of r²SCAN+rVV10's barriers to 0.008 eV on average (1% of their mean size), and 159 reaction energies to 0.012 eV (1%). A finer k-mesh moved such values by under 0.01 eV on average (under 1%), and by 0.17 eV at most.", "Energies are electronic ones, extrapolated to no smearing, with no zero-point, thermal or entropy terms and no spin–orbit coupling. They hold for this slab and coverage, and the slab's size wasn't varied for this case."], "doubts": ["Some of these results are doubtful; see the notes after them."], "reacting_bonds": {"site_and_mechanism": "with the proton of an OH bonded to two Hf, the Hf keeping the bonds that it has", "bonds_to_form": ["H118–N146"], "bonds_to_break": ["O116–H118"], "bonds_free_to_break_or_stay": ["Hf100–N146", "Hf126–N146"]}, "outcome": "One saddle was found on the path. The path's largest rise is from the surface before the step to the products apart.", "values": [{"quantity": "barrier", "definition": "The energy of the saddle less that of the surface before the step. The path itself starts 0.31 eV above the latter, and no barrier between those two was calculated.", "eV": {"r²SCAN+rVV10": 1.36, "HSE06-D3(BJ)": 1.44, "rev-vdW-DF2": 1.24, "RPBE": 1.11, "ωB97M-V": 1.5}, "agreement": "The slab's 4 methods with dispersion span 0.26 eV, or 19% of r²SCAN+rVV10's value.", "zero_point_term_to_add_eV": {"r²SCAN+rVV10": -0.15}}, {"quantity": "reverse barrier", "definition": "The energy of the saddle less that of the path's end.", "eV": {"r²SCAN+rVV10": 0.71, "HSE06-D3(BJ)": 0.7, "rev-vdW-DF2": 0.72, "RPBE": 0.83, "ωB97M-V": 0.79}, "agreement": "The slab's 4 methods with dispersion span 0.09 eV, or 13% of r²SCAN+rVV10's value.", "zero_point_term_to_add_eV": {"r²SCAN+rVV10": -0.19}}, {"quantity": "largest rise", "definition": "Each method's own largest rise from one state to a later one, between the reactants and the products, among the states that it calculated. In r²SCAN+rVV10 it's from the surface before the step to the products apart.", "eV": {"r²SCAN+rVV10": 1.82, "HSE06-D3(BJ)": 1.84, "rev-vdW-DF2": 1.58, "RPBE": 1.11, "ωB97M-V": 1.97}, "agreement": "The slab's 4 methods with dispersion span 0.39 eV, or 21% of r²SCAN+rVV10's value.", "zero_point_term_to_add_eV": {"r²SCAN+rVV10": -0.04}}, {"quantity": "reaction energy", "definition": "The energy of the products apart less that of the surface before the step. It's negative where the step releases energy. The surface after was relaxed from this path's end, and may not be in its lowest form.", "eV": {"r²SCAN+rVV10": 1.82, "HSE06-D3(BJ)": 1.84, "rev-vdW-DF2": 1.58, "RPBE": 0.63, "ωB97M-V": 1.97}, "agreement": "The slab's 4 methods with dispersion agree on the sign, and span 0.39 eV, or 21% of r²SCAN+rVV10's value. RPBE, without dispersion, has the same sign as r²SCAN+rVV10.", "zero_point_term_to_add_eV": {"r²SCAN+rVV10": -0.04}}, {"quantity": "reaction energy to the lowest product found", "definition": "The same equation's energy, to the lowest product found, which DFT relaxed from a like state that this or another case had reached on the same face. This case's series take this value. In it Hf100 is bonded to O120, O112, O103, O79, O109, O94 and O88; O103 is bonded to Hf91, Hf100 and Hf99; O116 is bonded to Hf91, Hf126 and Hf107; Hf126 is bonded to O120, N128, O116, O122 and N137.", "eV": {"r²SCAN+rVV10": 1.02, "HSE06-D3(BJ)": 1.11, "rev-vdW-DF2": 0.81, "RPBE": -0.5, "ωB97M-V": 1.0}, "agreement": "The slab's 4 methods with dispersion agree on the sign, and span 0.30 eV, or 29% of r²SCAN+rVV10's value. RPBE, without dispersion, has the opposite sign to r²SCAN+rVV10."}, {"quantity": "reaction energy before anything leaves", "definition": "The energy of the path's end less that of the surface before the step.", "eV": {"r²SCAN+rVV10": 0.64, "HSE06-D3(BJ)": 0.74, "rev-vdW-DF2": 0.52, "RPBE": 0.28, "ωB97M-V": 0.71}, "agreement": "The slab's 4 methods with dispersion agree on the sign, and span 0.22 eV, or 34% of r²SCAN+rVV10's value. RPBE, without dispersion, has the same sign as r²SCAN+rVV10.", "zero_point_term_to_add_eV": {"r²SCAN+rVV10": 0.04}}, {"quantity": "desorption energy of what leaves", "definition": "The energy of the products apart less that of the path's end. It includes the surface's relaxation afterwards, and no barrier to it was searched for.", "eV": {"r²SCAN+rVV10": 1.18, "HSE06-D3(BJ)": 1.1, "rev-vdW-DF2": 1.06, "RPBE": 0.35, "ωB97M-V": 1.26}, "agreement": "The slab's 4 methods with dispersion agree on the sign, and span 0.20 eV, or 17% of r²SCAN+rVV10's value. RPBE, without dispersion, has the same sign as r²SCAN+rVV10.", "zero_point_term_to_add_eV": {"r²SCAN+rVV10": -0.08}}], "rate_constants": {"about": "log₁₀ of rates in s⁻¹ over one saddle at one site, by harmonic transition-state theory. Each takes its method's energies, and r²SCAN+rVV10's quantum vibrations of the atoms that the zero-point terms cover, with those under 50 cm⁻¹ raised to that. The spread is that of the methods with dispersion. It isn't the whole error, since tunnelling, other paths, anharmonic motion and the other atoms' entropy are left out. None is given where a barrier is too low for the theory, or from a molecule that the method binds by under 3kT. They haven't been checked against measurements, and aren't rates of growth or etching.", "tables": [{"of": "From the surface before the step over the saddle. The products lie above this saddle, so the whole step can be far slower.", "rates": [{"celsius": 100, "log10_per_second": {"r²SCAN+rVV10": -3.3, "HSE06-D3(BJ)": -4.5, "rev-vdW-DF2": -1.8, "RPBE": 0.0, "ωB97M-V": -5.2}, "spread_in_decades": 3.4}, {"celsius": 200, "log10_per_second": {"r²SCAN+rVV10": 0.2, "HSE06-D3(BJ)": -0.7, "rev-vdW-DF2": 1.4, "RPBE": 2.8, "ωB97M-V": -1.3}, "spread_in_decades": 2.7}, {"celsius": 300, "log10_per_second": {"r²SCAN+rVV10": 2.5, "HSE06-D3(BJ)": 1.7, "rev-vdW-DF2": 3.5, "RPBE": 4.7, "ωB97M-V": 1.3}, "spread_in_decades": 2.2}, {"celsius": 400, "log10_per_second": {"r²SCAN+rVV10": 4.1, "HSE06-D3(BJ)": 3.5, "rev-vdW-DF2": 5.0, "RPBE": 6.0, "ωB97M-V": 3.1}, "spread_in_decades": 1.9}]}, {"of": "Backwards from the path's end over the saddle. The molecule can desorb instead, so this doesn't rank gases by how readily they react.", "rates": [{"celsius": 100, "log10_per_second": {"r²SCAN+rVV10": 5.2, "HSE06-D3(BJ)": 5.4, "rev-vdW-DF2": 5.2, "RPBE": 3.6, "ωB97M-V": 4.2}, "spread_in_decades": 1.2}, {"celsius": 200, "log10_per_second": {"r²SCAN+rVV10": 6.8, "HSE06-D3(BJ)": 6.9, "rev-vdW-DF2": 6.8, "RPBE": 5.5, "ωB97M-V": 6.0}, "spread_in_decades": 0.9}, {"celsius": 300, "log10_per_second": {"r²SCAN+rVV10": 7.8, "HSE06-D3(BJ)": 7.9, "rev-vdW-DF2": 7.8, "RPBE": 6.8, "ωB97M-V": 7.1}, "spread_in_decades": 0.8}, {"celsius": 400, "log10_per_second": {"r²SCAN+rVV10": 8.5, "HSE06-D3(BJ)": 8.6, "rev-vdW-DF2": 8.5, "RPBE": 7.6, "ωB97M-V": 8.0}, "spread_in_decades": 0.6}]}]}, "states": {"about": "All of these are r²SCAN+rVV10's, unless a key names another method. An atom's number is its place in the cell, and a bonded neighbour is any atom within about 1.3 times the sum of the covalent radii, which at a saddle can be a mere contact. Energies count from the surface before the step, with any arriving gas far away. An imaginary wavenumber is from DFT's curvature along a direction that the optimiser's model gave, so its size is a lower limit. A slab's gap and edges are those of the whole thin slab at its k-points, surface states and underside included, so they aren't the material's own. Where a molecule has no bound empty level, its LUMO is a state of its box. The dipole is the whole cell's, and is positive where its positive end is on top.", "in_order": [{"state": "the surface before the step", "is": "a minimum", "energy_eV": 0.0, "lengths_Å": {"H118–N146": 4.81, "O116–H118": 0.99, "Hf100–N146": 2.36, "Hf126–N146": 2.17}, "bonded_neighbours_Å": {"Hf100": "O79 2.09, O94 2.10, O112 2.11, O103 2.12, O109 2.20, O88 2.28, N146 2.36", "O116": "H118 0.99, Hf91 2.12, Hf107 2.17", "H118": "O116 0.99", "Hf126": "O120 1.91, O109 2.19, N128 2.06, N146 2.17, N137 2.19, C145 2.67", "N146": "C147 1.47, C145 1.48, Hf126 2.17, Hf100 2.36"}, "bader_charges_e": {"Hf100": 2.71, "O116": -1.32, "H118": 0.63, "Hf126": 2.49, "N146": -1.27}, "gap_eV": {"r²SCAN+rVV10": 3.42, "HSE06-D3(BJ)": 4.4}, "band_edges_from_the_vacuum_eV": {"r²SCAN+rVV10": {"highest_filled": -5.02, "lowest_empty": -1.61}, "HSE06-D3(BJ)": {"highest_filled": -5.63, "lowest_empty": -1.22}}, "dipole_e_Å": 0.43}, {"state": "the path's start", "is": "a minimum", "energy_eV": 0.31, "lengths_Å": {"H118–N146": 3.31, "O116–H118": 0.96, "Hf100–N146": 2.44, "Hf126–N146": 2.16}, "other_bonds_since_the_reactants": "Hf106–O121 formed"}, {"state": "the saddle", "is": "a saddle", "energy_eV": 1.36, "lengths_Å": {"H118–N146": 1.35, "O116–H118": 1.2, "Hf100–N146": 3.67, "Hf126–N146": 2.2}, "angles_deg": {"O116–H118–N146": 166, "Hf100–N146–H118": 70, "Hf126–N146–H118": 96}, "imaginary_wavenumber_per_cm": 899, "bonded_neighbours_Å": {"Hf100": "O79 1.96, O103 2.07, O112 2.08, O94 2.09, O109 2.19, O88 2.25", "O116": "H118 1.20, Hf91 2.06, Hf107 2.12", "H118": "O116 1.20, N146 1.35", "Hf126": "O120 1.97, O109 2.21, N128 2.05, N137 2.10, N146 2.20, H151 2.34, C147 2.68, C136 2.84", "N146": "H118 1.35, C145 1.46, C147 1.46, Hf126 2.20"}, "bader_charges_e": {"Hf100": 2.67, "O116": -1.3, "H118": 0.57, "Hf126": 2.52, "N146": -1.23}, "gap_eV": {"r²SCAN+rVV10": 3.64, "HSE06-D3(BJ)": 4.59}, "dipole_e_Å": 0.56, "other_bonds_since_the_reactants": "Hf106–O121 and Hf126–H151 formed, and Hf126–C145 parted"}, {"state": "the path's end", "is": "a minimum", "energy_eV": 0.64, "lengths_Å": {"H118–N146": 1.03, "O116–H118": 3.66, "Hf100–N146": 3.13, "Hf126–N146": 2.36}, "bonded_neighbours_Å": {"Hf100": "O79 1.94, O103 2.07, O112 2.07, O94 2.09, O109 2.15, O88 2.25", "O116": "Hf91 1.97, Hf107 2.01", "H118": "N146 1.03", "Hf126": "O120 1.91, O109 2.12, N128 2.07, N137 2.12, N146 2.36", "N146": "H118 1.03, C147 1.48, C145 1.49, Hf126 2.36"}, "bader_charges_e": {"Hf100": 2.65, "O116": -1.27, "H118": 0.41, "Hf126": 2.51, "N146": -1.15}, "gap_eV": {"r²SCAN+rVV10": 3.77, "HSE06-D3(BJ)": 4.71}, "dipole_e_Å": 0.74, "other_bonds_since_the_reactants": "Hf106–O121 formed"}, {"state": "the surface after the step", "is": "a minimum", "bonded_neighbours_Å": {"Hf100": "O79 1.96, O94 2.06, O112 2.06, O103 2.06, O109 2.21, O88 2.28", "O116": "Hf91 1.97, Hf107 2.00", "Hf126": "O120 1.90, O109 1.96, N128 2.03, N137 2.10, C129 2.82"}, "bader_charges_e": {"Hf100": 2.66, "O116": -1.27, "Hf126": 2.43}, "gap_eV": {"r²SCAN+rVV10": 4.16, "HSE06-D3(BJ)": 5.0}, "band_edges_from_the_vacuum_eV": {"r²SCAN+rVV10": {"highest_filled": -5.46, "lowest_empty": -1.3}, "HSE06-D3(BJ)": {"highest_filled": -6.06, "lowest_empty": -1.06}}, "dipole_e_Å": 0.67, "other_bonds_since_the_reactants": "Hf106–O121 formed"}, {"state": "the leaving gas", "is": "a molecule of C₂H₇N", "lengths_Å": {"H118–N146": 1.01}, "bonded_neighbours_Å": {"H118": "N146 1.01", "N146": "H118 1.01, C145 1.45, C147 1.45"}, "bader_charges_e": {"H118": 0.34, "N146": -1.03}, "homo_lumo_gap_eV": {"r²SCAN+rVV10": 5.15, "HSE06-D3(BJ)": 5.61}}]}, "structures": {"about": "Positions in Å of the reacting groups and the atoms that hold them, with the vacuum along +z. The slab is periodic in its plane, so two bonded atoms may be printed a cell apart. The minima and saddles are r²SCAN+rVV10's.", "the path's start": "O79 -1.06 6.64 12.87; O88 -3.15 7.37 14.10; Hf91 2.14 9.03 14.46; O94 -0.03 5.03 14.86; Hf100 -1.09 6.84 14.92; O103 0.93 7.43 14.97; Hf107 -0.60 10.95 15.22; O109 -1.50 8.95 15.48; O112 -2.39 5.35 15.51; O116 1.18 10.00 16.09; H118 1.17 9.46 16.88; O120 -3.77 8.76 16.76; Hf126 -2.05 8.79 17.58; N128 -2.44 8.67 19.60; C136 -2.47 11.59 17.87; N137 -1.23 10.84 17.51; C145 0.31 7.47 17.95; N146 -0.93 6.95 17.36; C147 -1.39 5.77 18.11; H148 0.23 8.56 18.21; H149 0.53 6.98 18.90; H150 1.17 7.37 17.29; H151 -2.42 5.54 17.84; H152 -0.76 4.90 17.89; H153 -1.35 5.96 19.19", "the saddle": "O79 -1.06 6.64 12.82; O88 -3.15 7.38 14.06; Hf91 2.09 9.07 14.56; O94 -0.03 5.04 14.83; Hf100 -1.08 6.85 14.77; O103 0.91 7.40 14.94; Hf107 -0.55 10.92 15.21; O109 -1.50 8.85 15.54; O112 -2.36 5.42 15.57; O116 1.01 9.83 16.14; H118 0.59 9.00 16.89; O120 -3.73 8.86 16.79; Hf126 -1.98 9.05 17.69; N128 -2.65 8.67 19.58; C136 -2.58 11.82 17.92; N137 -1.36 11.06 17.57; C145 1.15 8.40 18.90; N146 0.07 8.31 17.93; C147 -0.37 6.92 17.82; H148 1.46 9.44 19.02; H149 0.85 8.01 19.88; H150 2.03 7.83 18.57; H151 -1.39 6.82 17.36; H152 0.30 6.27 17.25; H153 -0.50 6.47 18.81", "the path's end": "O79 -1.07 6.63 12.79; O88 -3.15 7.37 14.04; Hf91 2.05 9.11 14.61; O94 -0.03 5.03 14.84; Hf100 -1.08 6.83 14.72; O103 0.90 7.40 14.95; Hf107 -0.49 10.92 15.25; O109 -1.47 8.80 15.48; O112 -2.36 5.44 15.58; O116 1.06 9.95 16.09; H118 0.07 6.55 17.00; O120 -3.69 8.77 16.78; Hf126 -1.94 8.79 17.55; N128 -2.51 8.50 19.52; C136 -2.53 11.62 17.94; N137 -1.34 10.82 17.57; C145 0.66 7.70 18.49; N146 -0.44 6.98 17.78; C147 -0.94 5.85 18.59; H148 1.05 8.48 17.83; H149 0.27 8.13 19.41; H150 1.46 7.00 18.73; H151 -1.78 5.39 18.07; H152 -0.14 5.11 18.72; H153 -1.28 6.22 19.55"}, "notes_on_the_results": {"doubts": ["This path's product lies 0.8 eV above the lowest that was found in r²SCAN+rVV10, so the rise to it is this path's alone, and the step's may be far lower."]}, "run_times": ["search for the lowest product with the learned potential PET-MAD and D3(BJ), 2 runs (153 to 163 atoms): 668 to 1,048 s each on 16 vCPUs (AMD EPYC).", "first guesses at the step's saddles with the learned potential PET-MAD and D3(BJ), 2 runs (153 to 163 atoms): 468 to 878 s each on 16 vCPUs (Intel Xeon).", "relaxations with a learned potential, and not DFT, 2 runs (143 to 153 atoms): 21 to 112 s each on one shared H100.", "checks of the proposed structures with the learned potential PET-MAD and D3(BJ), 3 runs (153 to 163 atoms): 74 to 249 s each on 8 vCPUs (AMD EPYC, Intel Xeon).", "r²SCAN+rVV10 relaxation in our DFT code, with the learned potential PET-MAD choosing the steps, 11 runs (126 to 153 atoms): 44 to 172 s each on 16 vCPUs (AMD EPYC, Intel Xeon).", "r²SCAN+rVV10 single point in our DFT code, with a search for lower electronic states, 16 runs (126 to 153 atoms): 99 to 455 s each on 16 vCPUs (AMD EPYC, Intel Xeon).", "r²SCAN+rVV10 relaxation of a molecule in our DFT code, with the learned potential PET-MAD choosing the steps (37 atoms): 97 s on 16 vCPUs (AMD EPYC).", "r²SCAN+rVV10 single point of a molecule in our DFT code, with a search for lower electronic states (37 atoms): 53 s on 16 vCPUs (AMD EPYC).", "relaxations with the learned potential PET-MAD and D3(BJ), 2 runs (143 to 153 atoms): 119 to 198 s each on 16 vCPUs (AMD EPYC).", "search for the step's paths with the learned potential PET-MAD and D3(BJ) (153 atoms): 6,181 s on 16 vCPUs (Intel Xeon).", "searches for saddles and their ends with a learned potential, and not DFT, 3 runs (153 atoms): 35 to 300 s each on one shared H100.", "turning groups about their bonds, with no energies: 2 s on 4 vCPUs (Intel Xeon).", "r²SCAN+rVV10 search for saddles and their ends in our DFT code, with the learned potential PET-MAD choosing the steps (153 atoms): 1,750 s on 16 vCPUs (AMD EPYC).", "r²SCAN+rVV10 relaxation of a molecule in our DFT code, with the learned potential PET-MAD choosing the steps, 2 runs (10 atoms): 29 s each on 8 vCPUs (AMD EPYC, Intel Xeon).", "r²SCAN+rVV10 single point of a molecule in our DFT code, with a search for lower electronic states, 2 runs (10 atoms): 22 to 43 s each on 8 vCPUs (AMD EPYC).", "rev-vdW-DF2 single point in our DFT code, with a search for lower electronic states, 2 runs (143 to 153 atoms): 84 to 88 s each on 16 vCPUs (AMD EPYC).", "RPBE single point in our DFT code, with a search for lower electronic states, 2 runs (143 to 153 atoms): 66 to 70 s each on 16 vCPUs (AMD EPYC).", "HSE06-D3(BJ) single point in our DFT code, with a search for lower electronic states (143 atoms): 26 s on one H100.", "ωB97M-V single point in our DFT code, with a search for lower electronic states (143 atoms): 53 s on one H100.", "rev-vdW-DF2 single point of a molecule in our DFT code, with a search for lower electronic states (10 atoms): 16 s on 8 vCPUs (AMD EPYC).", "RPBE single point of a molecule in our DFT code, with a search for lower electronic states (10 atoms): 7 s on 8 vCPUs (AMD EPYC).", "HSE06-D3(BJ) single point of a molecule in our DFT code, with a search for lower electronic states (10 atoms): 19 s on 8 vCPUs (AMD EPYC).", "ωB97M-V single point of a molecule in our DFT code, with a search for lower electronic states (10 atoms): 49 s on 8 vCPUs (AMD EPYC).", "HSE06-D3(BJ) single point in our DFT code, with a search for lower electronic states (153 atoms): 27 s on one H200.", "ωB97M-V single point in our DFT code, with a search for lower electronic states (153 atoms): 49 s on one H200.", "rev-vdW-DF2 single points on 3 structures in our DFT code, with a search for lower electronic states (153 atoms): 264 s on 16 vCPUs (AMD EPYC).", "RPBE single points on 3 structures in our DFT code, with a search for lower electronic states (153 atoms): 221 s on 16 vCPUs (AMD EPYC).", "HSE06-D3(BJ) single points on 3 structures in our DFT code, with a search for lower electronic states (153 atoms): 59 s on one H200.", "ωB97M-V single points on 3 structures in our DFT code, with a search for lower electronic states (153 atoms): 155 s on one H200.", "r²SCAN+rVV10 force constants by finite differences in our DFT code, 4 runs (143 to 153 atoms): 714 to 1,729 s each on 16 vCPUs (AMD EPYC).", "r²SCAN+rVV10 force constants by finite differences in our DFT code (10 atoms): 170 s on 8 vCPUs (AMD EPYC)."]}